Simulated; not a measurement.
{"formula": "Y4O(NO3)(OH)9", "space_group": "P2_1", "property": "piezoelectric response", "method": {"name": "r²SCAN, from the Berry phases and stresses of strained cells, the Born charges and the vibrations at Γ, at 0 K", "program": "dft", "known_error": "In our tests of r²SCAN on three crystals like wurtzite, d₃₃ was 2 to 20% from the measured one, and a soft crystal's coefficients, or those whose electrons' and atoms' parts largely cancel, can be much further off."}, "notes": ["The H nuclei's zero-point motion is left out, and can change the response greatly where a hydrogen bond is short or a group of atoms turns easily.", "The coefficients are the independent ones of one domain, in Voigt's notation, with x along a and y in the plane of a and b. e is for a held strain, and d for a free crystal. Both change sign in the inverted crystal.", "The remaining notes are on the crystal's structure and ground state.", "The gap in r²SCAN is typically 20 to 30% too narrow, by our tests."], "structure": {"cell": {"a": 3.623, "b": 16.411, "c": 9.362, "beta": 101.37}, "sites": [["N", "2a", 0.1955, 0.0006, 0.2542], ["H", "2a", 0.0199, 0.4784, 0.0657], ["H", "2a", 0.0708, 0.1593, 0.1454], ["H", "2a", 0.0871, 0.8501, 0.1667], ["H", "2a", 0.2945, 0.548, 0.5135], ["H", "2a", 0.3169, 0.3582, 0.5963], ["H", "2a", 0.2755, 0.9095, 0.5248], ["H", "2a", 0.36, 0.6868, 0.7045], ["H", "2a", 0.4786, 0.893, 0.9458], ["H", "2a", 0.6354, 0.0596, 0.0452], ["Y", "2a", 0.1325, 0.3297, 0.273], ["Y", "2a", 0.2069, 0.722, 0.4003], ["Y", "2a", 0.368, 0.0399, 0.7328], ["Y", "2a", 0.4704, 0.2272, 0.9466], ["O", "2a", 0.0502, 0.2135, 0.1034], ["O", "2a", 0.0224, 0.9624, 0.1449], ["O", "2a", 0.1202, 0.0733, 0.2736], ["O", "2a", 0.0811, 0.47, 0.1699], ["O", "2a", 0.0939, 0.791, 0.175], ["O", "2a", 0.2116, 0.5764, 0.422], ["O", "2a", 0.259, 0.3105, 0.5355], ["O", "2a", 0.3275, 0.7367, 0.6497], ["O", "2a", 0.3174, 0.9104, 0.6294], ["O", "2a", 0.351, 0.1753, 0.7194], ["O", "2a", 0.443, 0.9649, 0.3454], ["O", "2a", 0.4967, 0.0899, 0.964], ["O", "2a", 0.4547, 0.8399, 0.9019]], "relaxed_in": "r²SCAN", "starting_structure": "a calculated one from the Materials Project"}, "values": {"largest_longitudinal_e_C_per_m2": 0.2, "largest_longitudinal_d_pC_per_N": 2.3, "largest_shear_d_pC_per_N": 3.3, "size_of_hydrostatic_d_pC_per_N": 0.7, "largest_longitudinal_g_mV_m_per_N": 33.3, "largest_thickness_coupling_k2_percent": 0.5, "largest_shear_thickness_coupling_k2_percent": 0.4, "largest_clamped_film_e31f_C_per_m2": 0.15, "largest_harvesting_figure_GPa": 0.31, "e_C_per_m2": {"e14": 0.05, "e16": -0.05, "e21": -0.05, "e22": 0.2, "e23": -0.01, "e25": 0.04, "e34": -0.05, "e36": 0.01}, "d_pC_per_N": {"d14": 1.4, "d16": -1.5, "d21": -0.9, "d22": 2.3, "d23": -0.7, "d25": 0.9, "d34": -1.5, "d36": 0.2}, "elastic_constants_GPa": {"C11": 137, "C12": 47.5, "C13": 48.0, "C22": 115, "C23": 44.2, "C33": 107, "C44": 33.9, "C55": 37.8, "C66": 37.2, "C15": 0.7, "C25": 2.0, "C35": 3.1, "C46": 2.1}}, "ground_state": {"method": "r²SCAN", "program": "dft", "energy_above_hull_meV_per_atom": 0, "magnetic_order": "none"}, "notes_on_the_results": {"notes": ["The longitudinal e is largest in size along b, at +0.20 C/m². Of that, −0.03 comes from the electrons with the atoms held, and +0.23 from the atoms' shifts.", "A plate's most nearly longitudinal thickness vibration has a coupling k² of up to 0.5%, with the plate's normal along b. Along it, the static permittivity with the cell held is 7.9, and the stiffness against stretching is 115 GPa. A shear thickness vibration's k² is up to 0.4%, with the normal along (x, y, z) = (−0.17, 0.86, 0.47). Its motion is along (x, y, z) = (−0.15, −0.47, 0.87), with an e of 0.10 C/m² in size and a stiffness at zero field of 33.6 GPa. The static permittivity along that normal is 7.8.", "In a film that its substrate holds in the plane, the transverse coefficient e₃₁,f, which is the charge on its faces for a stretch in the plane, is up to 0.15 C/m² in size, with the film's normal along b. With that normal, e₃₁,f is −0.15 C/m² for a stretch along (x, y, z) = (0.88, 0.00, −0.47), against −0.07 for one across that. Of the −0.15, −0.02 comes from the electrons with the atoms held, and −0.13 from the atoms' shifts. The harvesting figure e₃₁,f²/ε is up to 0.31 GPa, with the normal along b, where the film's relative permittivity is 7.9.", "In size, the largest longitudinal d is 2.3 pC/N, along b. The largest voltage coefficient g of a plate with electrodes on its faces, which is d over the free crystal's permittivity, both along its normal, is 33.3 mV m/N, along b. The largest shear coefficient of any cut is 3.3 pC/N in size, with the field along (x, y, z) = (−0.43, 0.85, 0.30), and the shear in a plane that contains the field. The hydrostatic coefficient, which is the polarisation that an equal pressure on all sides gives, is 0.7 pC/N in size. For a field along the polar axis, in whichever sense gives the larger result, the least of the three principal strain coefficients is −1.3 pC/N."]}, "run_times": {"this_property": ["r²SCAN DFPT Γ-point phonons, permittivity and Born charges with their ground state (54 atoms, 20 k-points, further k-points of its own for the field's response): 13 min on 16 vCPUs (Intel Xeon).", "r²SCAN single point with Berry-phase polarisation, 9 runs (54 atoms, 42 k-points): 32 to 76 s each on 16 vCPUs (Intel Xeon), summing to 6.3 min.", "Together these used 5.2 vCPU-hours."]}}